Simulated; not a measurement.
{"formula": "HfPd5In2", "space_group": "I4/mmm", "property": "Bader charges", "method": {"name": "r²SCAN, with Bader's analysis of the density", "program": "our DFT code", "known_error": "In our tests on over 100 crystals, our DFT code's and VASP's mean charges of an element differed by 0.01 e in the median, and by about 0.3 e at most, in perchlorates, where our DFT code's match a calculation with all the electrons."}, "notes": ["Sites are numbered by element in the order of the structure's list, and are given only where an element's atoms differ by 0.05 e or more.", "A Bader charge is not an oxidation state: in a salt it's usually smaller, and in an alloy it also counts how the atoms share the space.", "Our own script averages the atoms' charges, and gives any maximum of the density on a bond between two like atoms of a non-metal or metalloid to those atoms.", "Electrons between the atoms, as in an electride, count as an atom's unless the density has a maximum there.", "The values leave out spin–orbit coupling."], "structure": {"cell": {"a": 4.142, "c": 15.477}, "sites": [["Hf", "2a", 0, 0, 0], ["Pd", "2b", 0, 0, 0.5], ["Pd", "8g", 0, 0.5, 0.1227], ["In", "4e", 0, 0, 0.2564]], "relaxed_in": "r²SCAN", "starting_structure": "a calculated one from the Alexandria database"}, "values": {"mean_charges_e": {"Hf": 1.84, "Pd": -0.58, "In": 0.52}, "charges_of_unlike_sites_e": {"Pd1": -0.5, "Pd2": -0.6}, "mean_basin_volumes_Å3": {"Hf": 12.8, "Pd": 17.5, "In": 16.1}}, "ground_state": {"method": "r²SCAN", "program": "our DFT code", "energy_above_hull_meV_per_atom": 46, "magnetic_order": "none"}, "run_times": {"this_property": ["Our DFT code, r²SCAN single point with Bader charges (8 atoms, 800 k-points): 23 s on 4 vCPUs (AMD EPYC)."]}}